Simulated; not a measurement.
{"formula": "Ti5NbC4", "space_group": "C2/m", "property": "orbital make-up of the electronic states", "method": {"name": "r²SCAN, with Löwdin's projections of the states", "program": "our DFT code", "known_error": "In our tests on 61 crystals, our DFT code and VASP agreed within 0.05 eV on a centre and 1 point on a share nine times in ten, but another choice of orbitals often changes a share by 10 to 60% of itself, and typically moves a centre by 0.1 eV, or by 0.3 for an early metal's d and 0.7 for a metal's p."}, "notes": ["Our DFT code projects the states on free atoms' orbitals, made orthogonal by Löwdin's method, and our own script averages over energy, so counts and shares are approximate.", "A shell's centre is the mean energy of the middle 80% of its filled states, over all its element's atoms, and its marks are the means around their 10% and 90% points. Its count includes its share of the bonds, so a formally empty shell has one too.", "Energies are from the Fermi level, and states are counted down to −17 eV. A shell may have gaps between its marks, so its centre is a mean and needn't be a level. Weight in a distant band can pull a mark far out, and the centre too.", "Densities of states are of both spins, and are converged to about 5%, except beside narrow peaks and in dips. Those at the Fermi level are averaged over about 0.1 eV, so beside a steep edge they take in its tail.", "The rest of the states lies in shells that aren't named, such as most elements' outer s, or in no orbital, as between the atoms. Most metals' empty p shells aren't projected on, so their neighbours' counts and shares take in part of that weight."], "caution": "The crystal's structure or ground state is in some doubt; see the notes after the results.", "structure": {"cell": {"a": 13.296, "b": 3.105, "c": 6.167, "beta": 104.83}, "sites": [["Ti", "2a", 0, 0, 0], ["Ti", "4i", 0.3331, 0, 0.1782], ["Ti", "4i", 0.335, 0, 0.6469], ["Nb", "2c", 0, 0, 0.5], ["C", "4i", 0.1723, 0, 0.5949], ["C", "4i", 0.4966, 0, 0.2393]], "relaxed_in": "r²SCAN", "starting_structure": "a calculated one from the Alexandria database"}, "values": {"filled_shells": {"Ti 3d": {"electrons_per_atom": 2.8, "centre_eV": -2.4, "lower_mark_eV": -6.6, "upper_mark_eV": -0.4}, "Nb 4d": {"electrons_per_atom": 4.0, "centre_eV": null, "lower_mark_eV": null, "upper_mark_eV": -1.2}, "C 2p": {"electrons_per_atom": 3.4, "centre_eV": -3.71, "lower_mark_eV": -5.3, "upper_mark_eV": -2.2}}, "states_at_the_fermi_level_per_eV_per_atom": 0.58, "mean_states_per_eV_per_atom_in_ranges_from_the_fermi_level": {"−1.5 to 0 eV": 0.51, "−0.3 to 0 eV": 0.51, "0 to 0.3 eV": 0.61, "0 to 1.5 eV": 0.57}, "shares_at_the_fermi_level_percent": {"Ti 3d": 83, "C 2p": 6, "Nb 4d": 5, "the rest": 6}, "states_at_the_fermi_level_per_eV_per_atom_of_its_element": {"Ti 3d": 0.95, "Nb 4d": 0.3, "C 2p": 0.093}}, "ground_state": {"method": "r²SCAN", "program": "our DFT code", "energy_above_hull_meV_per_atom": 75, "magnetic_order": "ferromagnetic", "kind_of_order_is_decided_in_this_method": false}, "notes_on_the_results": {"notes": ["Part of Nb 4d lies far down, among the s bands, which pull its lower mark down to −10.0 eV, and can pull its centre too, which comes out at −4.21 eV, so neither is given as a value.", "Within 1.5 eV of the Fermi level the density of states, per eV and atom and averaged over about 0.1 eV, is highest (0.77) at −1.35 eV. It stays above half of that from −1.68 to −0.68 eV, which reaches beyond those 1.5 eV. Within 1.5 eV of the Fermi level it is lowest (0.34) at −0.55 eV.", "The remaining notes are on the crystal's structure and ground state.", "The magnetic order is undecided, since the lowest states are too close to rank with confidence. DFT often gives a metal weak moments that the real one lacks, so this one's may not be real."]}, "run_times": {"this_property": ["Our DFT code, r²SCAN single point with density of states (10 atoms, 864 k-points, 5,324-point k-mesh for the density of states, spin-polarised): 2.3 min on 16 vCPUs (AMD EPYC)."]}}